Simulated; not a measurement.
{"formula": "Fe2PaWO8", "space_group": "I-4m2", "property": "effective masses", "method": {"name": "r²SCAN+U without spin–orbit coupling or phonons, as the bare bands' conductivity masses, averaged over each edge's carriers at 300 K", "program": "The DFT code and BoltzTraP2 26.3.1"}, "notes": ["A carrier's mass is the harmonic mean over directions.", "The distance to the next band is the least at one k-point, among the states within 0.1 eV of the edge.", "The masses are averaged over magnetic domains.", "The moments are held in their order, which a real crystal may have lost at 300 K. Another order, even of nearly the same energy, can halve or double a heavy mass.", "Values are capped at 50 mₑ. A heavier mass is only rough, and the interpolation's noise can make it far too light.", "These masses can depend strongly on the U, and with the same U two codes differed by a quarter in one of our tests. Real carriers in such a crystal may hop as small polarons, which are left out.", "In reality an actinide's 5f bands are much changed by spin–orbit coupling and by correlation, which are left out, so the figures for any edge that is made of them are only a rough guide.", "The remaining notes are on the crystal's structure and ground state.", "Few compounds of Pa have been made, so a missing competing phase is likelier than usual.", "In our tests on oxides, the gap in r²SCAN with a U missed measured ones by 0.5 eV on average, and was about as often too wide as too narrow.", "r²SCAN+U can choose the wrong magnetic order, or give one to a crystal that really has none."], "caution": "Some of these results are doubtful; see the notes after them.", "values": {"electron_mass_mₑ": 3.9, "electron_masses_by_direction_mₑ": {"in the ab plane": 4.5, "along c": 3.1}, "electron_density_of_states_mass_mₑ": 6.1, "effective_density_of_conduction_states_at_300_K_per_cm3": 3.8e+20, "distance_to_the_next_conduction_band_of_its_spin_eV": 0.34, "hole_mass_mₑ": 38, "hole_masses_by_direction_mₑ": {"in the ab plane": 29, "along c": "over 50"}, "hole_density_of_states_mass_mₑ": 21, "effective_density_of_valence_states_at_300_K_per_cm3": 2.3e+21, "distance_to_the_next_valence_band_of_its_spin_eV": 0.61}, "structure": {"cell": {"a": 6.565, "c": 6.779}, "sites": [["Fe", "2a", 0, 0, 0], ["Fe", "2c", 0, 0.5, 0.25], ["Pa", "2b", 0, 0, 0.5], ["W", "2d", 0, 0.5, 0.75], ["O", "8i", 0.2072, 0, 0.1872], ["O", "8i", 0.3237, 0, 0.5149]], "relaxed_in": "r²SCAN+U (U = 2.5 eV on Fe and 3 eV on W)", "starting_structure": "a calculated one from the Alexandria database"}, "ground_state": {"method": "r²SCAN+U", "program": "dft", "energy_above_hull_meV_per_atom": 217, "magnetic_order": "antiferromagnetic"}, "notes_on_the_results": {"notes": ["Holes: 29.4 mₑ in the ab plane and 87 along c, with a harmonic mean of 37.7. Their density-of-states mass, with all bands and valleys, is 20.6 mₑ. At the edge's own wavevector, the next band of its spin lies 0.96 eV lower. Among the states within 0.1 eV of the edge, that vertical distance falls to about 0.61 eV.", "The magnetic cell is twice as large as the crystal's primitive cell. That folds the bands, so the next band can be the same one, brought from another wavevector.", "The remaining notes are on the crystal's structure and ground state.", "In rougher runs, whose k-points may differ, another magnetic order lies only 2.7 meV per Fe above the one that is given, and has a gap in r²SCAN+U that is about 0.3 eV narrower."], "on_the_method": {"known_error": "We have no test on magnets or on bands as narrow as its electrons' and holes', whose masses depend strongly on the functional and the U, and whose real carriers often hop as small polarons."}}, "run_times": {"this_property": ["r²SCAN+U single point with band energies, 6 runs (24 atoms, 128 k-points, spin-polarised): from 1.8 min (bands at 7 k-points) to 12 min (bands at 320 k-points) on 16 vCPUs (Intel Xeon), summing to 34 min.", "BoltzTraP2, band interpolation and Boltzmann transport (24 atoms, 6 bands, 368 irreducible k-points): 9 s on 4 vCPUs (AMD EPYC).", "Together these used 9.1 vCPU-hours."]}}